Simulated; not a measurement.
{"formula": "SnSbO4", "space_group": "Cmmm", "property": "phonon spectrum", "method": {"name": "harmonic phonons by finite displacements in r²SCAN", "program": "The DFT code for the forces and phonopy 4.13 for the dynamical matrices, with our own scripts for the force constants, their interpolation and the sums", "known_error": "In our tests of r²SCAN on insulators without moments, the highest optical frequency at Γ, without any longitudinal shift, was typically 1.3% from the measured one (91 crystals) and the entropy at 298 K 1.2% (62), with nine in ten within about 6 and 4%, but one soft polar mode was 30% too low. Those tests had phonopy's usual interpolation, and not this one, which hasn't been tested against measurement. It's least sure for the softest sound waves, which it can make too stiff or too soft, and so for the displacements, above all in layers, chains or molecules."}, "notes": ["The force constants are from frozen waves at 6 distinct wavevectors, on a superlattice that is at least 9 Å across. One further wave was calculated apart, and the interpolation doesn't use it.", "The LO–TO splitting is from Born charges and ε∞ found by perturbation theory with r²SCAN.", "The sums over the modes are given whether or not the crystal survives to each temperature, and leave out anharmonicity and thermal expansion.", "An instability between the calculated wavevectors could be missed, as could a weak one to a uniform strain.", "The Debye temperature is that of a Debye spectrum with the same mean frequency, and can lie far from the usual one, which rests on the sound waves.", "Wavevectors q are in the reciprocal axes of the conventional cell.", "The values leave out spin–orbit coupling."], "caution": "Some of these results are doubtful; see the notes after them.", "structure": {"cell": {"a": 6.772, "b": 6.862, "c": 6.591}, "sites": [["Sn", "4k", 0, 0, 0.2468], ["Sb", "2b", 0.5, 0, 0], ["Sb", "2c", 0.5, 0, 0.5], ["O", "4i", 0, 0.2002, 0], ["O", "4j", 0, 0.1817, 0.5], ["O", "8o", 0.3045, 0, 0.2235]], "relaxed_in": "r²SCAN", "starting_structure": "a calculated one from the Alexandria database"}, "values": {"has_imaginary_modes": null, "highest_frequency_cm-1": 724, "optical_frequencies_at_gamma_cm-1": [96, 114, 114, 126, 128, 165, 186, 194, 215, 227, 237, 246, 258, 267, 275, 281, 310, 336, 370, 396, 412, 437, 456, 479, 492, 513, 522, 561, 578, 610, 647, 668, 710], "frequencies_at_zone_boundary_cm-1": {"q = (1, 0, 1/2)": [10, 54, 107, 114, 114, 156, 167, 176, 177, 195, 212, 214, 223, 227, 238, 238, 248, 283, 289, 309, 313, 341, 355, 420, 449, 451, 479, 490, 502, 506, 578, 614, 634, 638, 689, 698], "q = (0, 0, 1/2)": [54, 69, 70, 87, 128, 140, 157, 169, 178, 179, 192, 198, 223, 235, 241, 246, 264, 278, 281, 290, 301, 369, 400, 434, 454, 468, 487, 513, 531, 565, 570, 577, 611, 644, 698, 700], "q = (1, 0, 0)": [54, 66, 73, 100, 101, 101, 128, 156, 174, 197, 200, 217, 225, 237, 240, 261, 277, 283, 293, 302, 315, 351, 405, 440, 443, 447, 458, 486, 497, 507, 579, 612, 622, 662, 676, 715], "q = (1/2, 1/2, 1/2)": [57, 107, 118, 121, 122, 131, 144, 149, 167, 198, 222, 223, 230, 235, 243, 246, 254, 264, 266, 304, 336, 401, 443, 444, 459, 460, 462, 486, 503, 509, 567, 594, 643, 664, 672, 693], "q = (1/2, 1/2, 0)": [79, 97, 101, 114, 116, 120, 150, 152, 170, 178, 188, 230, 231, 231, 234, 252, 254, 299, 309, 344, 349, 396, 408, 429, 464, 467, 476, 479, 485, 528, 563, 603, 619, 660, 685, 716]}, "dispersion_cm-1": {"(ζ, 0, 0)": {"ζ = 0": [0, 0, 0, 100, 114, 114, 126, 128, 165, 186, 194, 216, 227, 237, 246, 258, 275, 280, 310, 336, 343, 370, 396, 437, 437, 456, 479, 492, 513, 522, 561, 578, 647, 668, 710, 710], "ζ = 1/2*": [58, 67, 98, 114, 116, 132, 153, 155, 160, 189, 195, 226, 230, 232, 235, 247, 258, 277, 309, 332, 355, 359, 400, 400, 431, 466, 477, 484, 488, 509, 573, 617, 643, 659, 689, 724], "ζ = 1": [54, 66, 73, 100, 101, 101, 128, 156, 174, 197, 200, 217, 225, 237, 240, 261, 277, 283, 293, 302, 315, 351, 405, 440, 443, 447, 458, 486, 497, 507, 579, 612, 622, 662, 676, 715]}, "(0, ζ, 0)": {"ζ = 0": [0, 0, 0, 96, 114, 114, 126, 145, 166, 186, 194, 215, 227, 237, 258, 267, 275, 281, 281, 336, 370, 396, 412, 429, 437, 456, 479, 492, 522, 561, 578, 610, 615, 647, 668, 710], "ζ = 1/2*": [49, 67, 80, 95, 116, 126, 126, 140, 186, 192, 193, 213, 238, 244, 251, 270, 285, 287, 312, 325, 325, 396, 432, 441, 454, 457, 467, 477, 510, 516, 578, 598, 610, 648, 674, 712], "ζ = 1": [54, 66, 73, 100, 101, 101, 128, 156, 174, 197, 200, 217, 225, 237, 240, 261, 277, 283, 293, 302, 315, 351, 405, 440, 443, 447, 458, 486, 497, 507, 579, 612, 622, 662, 676, 715]}, "(0, 0, ζ)": {"ζ = 0": [0, 0, 0, 96, 114, 126, 127, 128, 165, 186, 215, 227, 237, 246, 258, 262, 267, 275, 281, 310, 370, 386, 396, 412, 437, 479, 492, 513, 518, 561, 564, 578, 610, 647, 688, 710], "ζ = 1/4*": [36, 46, 87, 96, 102, 128, 129, 155, 172, 185, 202, 219, 236, 240, 245, 263, 269, 272, 275, 306, 336, 370, 392, 411, 470, 475, 479, 513, 526, 563, 567, 578, 611, 645, 692, 706], "ζ = 1/2": [54, 69, 70, 87, 128, 140, 157, 169, 178, 179, 192, 198, 223, 235, 241, 246, 264, 278, 281, 290, 301, 369, 400, 434, 454, 468, 487, 513, 531, 565, 570, 577, 611, 644, 698, 700]}}, "density_of_states": {"bin_width_cm-1": 40, "percent_of_modes": [0, 3, 9, 9, 7, 10, 10, 5, 5, 3, 4, 9, 7, 1, 4, 4, 4, 4, 0]}, "mean_frequency_cm-1": 336, "mean_frequency_by_element_cm-1": {"Sn": 197, "Sb": 185, "O": 408}, "debye_temperature_of_the_mean_frequency_K": 644, "widest_gap_cm-1": 0, "zero_point_energy_meV_per_atom": 62.4, "vibrational_free_energy_meV_per_atom": {"50 K": 62, "100 K": 61, "200 K": 51, "298 K": 34, "600 K": -57, "1000 K": -232}, "vibrational_entropy_J_per_K_mol_atoms": {"50 K": 1.3, "100 K": 5.1, "200 K": 13.5, "298 K": 20.6, "600 K": 35.8, "1000 K": 48.0}, "isochoric_heat_capacity_J_per_K_mol_atoms": {"50 K": 3.1, "100 K": 8.4, "200 K": 15.8, "298 K": 19.6, "600 K": 23.3, "1000 K": 24.3}, "isochoric_specific_heat_at_298_K_J_per_g_K": 0.386, "mean_on_site_force_constant_N_per_m": {"Sn": 350, "Sb": 346, "O": 185}, "rms_displacement_along_one_axis_at_298_K_Å": null, "rms_displacement_along_one_axis_at_0_K_Å": null, "rms_displacement_by_axis_at_298_K_Å": null}, "ground_state": {"method": "r²SCAN", "program": "dft", "energy_above_hull_meV_per_atom": 118, "magnetic_order": "none"}, "notes_on_the_results": {"notes": ["For the interpolation, each force constant, apart from the dipoles' part, which is summed by Ewald's method, is shared among its pair's periodic images, with weights that fall as the seventh power of their distance, and the shares are then adjusted to meet Born and Huang's conditions of rotational invariance and zero stress. That leaves the modes at the superlattice's own wavevectors as they were calculated.", "Calculated apart, the lowest mode is 36 cm⁻¹ at q = (0, 2/5, 0), where the interpolation gives 43.", "The mode of 10 cm⁻¹ at q = (1, 0, 1/2) is within the calculation's noise of zero, and so might be imaginary.", "The optical frequencies at Γ are without the shift of the longitudinal modes, which takes none above the highest.", "The zone's boundary is listed only where a wave doubles the cell. The softest mode there has 58% of its kinetic energy on Sn and 39% on O, and moves the atoms mostly along b. O moves furthest.", "The spectrum has no gap wider than 6 cm⁻¹.", "A mode at Γ or on the zone's boundary is too soft, beside the calculation's noise, to be sure of its frequency or that it's real, so the displacements are unsettled and may be far off, and the sums at 50 to 200 K are less sure than the rest.", "The dispersion's lines are in the reciprocal axes of the conventional cell, and run from Γ up to the wave that doubles the primitive cell. A point with * is interpolated, which is least sure for the lowest branches, and can make a real mode imaginary, or an imaginary one real. At ζ = 0 the longitudinal modes have their shift for that direction. On a superlattice under 10 Å across, a low mode with * can be off by half or more, as one was in our test of HfVGe.", "The remaining notes are on the crystal's structure and ground state.", "At its size, the gap in r²SCAN is typically 20 to 40% too narrow, by our tests, and can be under half the real one."]}, "run_times": {"this_property": ["r²SCAN single point (12 atoms, 432 k-points): 28 s on 4 vCPUs (Intel Xeon).", "r²SCAN single point, 63 runs: from 16 s (12 atoms, 432 k-points) to 2.7 min (60 atoms, 80 k-points) on 16 vCPUs, summing to 51 min.", "r²SCAN DFPT permittivity and Born charges with their ground state (12 atoms, 150 k-points, 800-point k-mesh for the density and further k-points of its own for the field's response): 97 s on 16 vCPUs (Intel Xeon).", "phonopy, phonon spectrum and thermal properties from given force constants (12 atoms): 2 s on 4 vCPUs (AMD EPYC).", "phonopy, phonon spectrum and thermal properties from given force constants (12 atoms): 18 s on 1 vCPU (Intel Xeon).", "phonopy, phonon density of states from given force constants (12 atoms): 6 s on 1 vCPU (Intel Xeon).", "phonopy, phonon dispersion from given force constants (12 atoms): 1 s on 1 vCPU (Intel Xeon).", "Together these used 14 vCPU-hours."]}}